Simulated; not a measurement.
{"formula": "Ba2Al2S5", "space_group": "C2/c", "property": "refractive index and optical absorption", "method": {"name": "r²SCAN+rVV10 by independent particles, moved to HSE06's gap, without excitons, local fields, phonons or spin–orbit coupling", "program": "dft", "known_error": "In our tests on 54 crystals with direct gaps over 1.2 eV, it missed the refractive index measured below the gap by 3% on average, while Abbe numbers were about a quarter too high, and absorption near the edge was often only half the measured."}, "notes": ["The remaining notes are on the crystal's structure and ground state.", "The gap in r²SCAN+rVV10 is typically 20 to 30% too narrow, by our tests."], "values": {"refractive_index_at_long_wavelengths": 2.14, "electronic_permittivity": 4.56, "refractive_index_at_589_nm": 2.21, "birefringence_at_long_wavelengths": 0.008, "birefringence_at_589_nm": 0.008, "abbe_number": 23, "onset_of_direct_absorption_at_1_per_μm_eV": 4.56, "onset_above_band_gap_eV": 0.32, "onset_of_direct_absorption_at_10_per_μm_eV": 4.94, "direct_absorption_at_589_nm_per_μm": 0, "efficiency_of_an_ideal_solar_cell_0.5_μm_thick_by_direct_absorption_percent": 0.0}, "structure": {"cell": {"a": 15.099, "b": 14.774, "c": 8.605, "beta": 106.38}, "sites": [["Ba", "8f", 0.1429, 0.0748, 0.1146], ["Ba", "8f", 0.1512, 0.3659, 0.3857], ["Al", "8f", 0.0725, 0.1988, 0.6222], ["Al", "8f", 0.1069, 0.3775, 0.9125], ["S", "4e", 0, 0.5307, 0.25], ["S", "4e", 0, 0.8989, 0.25], ["S", "8f", 0.0408, 0.2803, 0.0496], ["S", "8f", 0.1315, 0.1233, 0.4579], ["S", "8f", 0.1811, 0.2916, 0.768], ["S", "8f", 0.2135, 0.4559, 0.0902]], "relaxed_in": "r²SCAN+rVV10", "starting_structure": "a guess, made by putting other elements into another crystal's structure, and relaxing or resizing it with learned potentials"}, "ground_state": {"method": "r²SCAN+rVV10", "program": "dft", "energy_above_hull_meV_per_atom": 0, "magnetic_order": "none"}, "notes_on_the_results": {"notes": ["Every transition is moved up by 0.56 eV, which makes the least direct gap 4.35 eV, as in HSE06. The band gap in HSE06 is 4.25 eV, and without phonons nothing is absorbed between the two.", "The transition across r²SCAN+rVV10's least direct gap, at Γ, is weak: its Kane energy 2|p|²/m is 0.02 eV, as a mean over polarisations. The first transition at that point whose mean Kane energy is 1 eV or more lies 0.69 eV higher.", "The polarisations' onsets lie close together: their spread, from where one reaches 1 per μm to where all do, is 0.06 eV.", "Up to 11 eV, the mean ε₂, smoothed by 0.1 eV, has a peak of 8.5 at 6.6 eV.", "The onsets share the error of HSE06's gap. In our tests on crystals other than halides to which it gave 4 to 6 eV, HSE06 missed 14 measured band gaps by 0.4 eV on average, nearly always too narrow, and 28 edges of absorption by as much, either way."]}, "run_times": {"this_property": ["HSE06 single point with band energies (36 atoms, 9 k-points, bands at 6 k-points): 47 s on 32 vCPUs (AMD EPYC).", "r²SCAN+rVV10 single point with independent-particle optics, 2 runs (36 atoms, 24 k-points): 31 s (1 k-point for the optics, 123 empty bands) and 12 min (206 empty bands, k·p interpolation between the k-points) on 16 vCPUs (AMD EPYC).", "Together these used 3.7 vCPU-hours."]}}